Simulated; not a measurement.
{"formula": "AgInGeSe4", "space_group": "I-4", "property": "effective masses", "method": {"name": "r²SCAN+rVV10 without spin–orbit coupling or phonons, as the bare bands' conductivity masses, averaged over each edge's carriers at 300 K", "program": "The DFT code and BoltzTraP2 26.3.1", "known_error": "In our tests against HSE06 with spin–orbit coupling, r²SCAN's mean masses were 8% off for the electrons of 12 semiconductors and 13% off for the holes of nine, which were mostly too light."}, "notes": ["A carrier's mass is the harmonic mean over directions.", "The distance to the next band is the least at one k-point, among the states within 0.1 eV of the edge.", "Spin–orbit coupling on its heavy atoms can change the masses markedly.", "The remaining notes are on the crystal's structure and ground state.", "r²SCAN+rVV10 puts Cu's and Ag's filled d levels too high, so such a compound's gap is typically 0.6 to 1.1 eV too narrow, and can close."], "values": {"electron_mass_mₑ": 0.16, "electron_masses_by_direction_mₑ": {"in the ab plane": 0.15, "along c": 0.18}, "electron_density_of_states_mass_mₑ": 0.15, "effective_density_of_conduction_states_at_300_K_per_cm3": 1.5e+18, "conduction_bottom_at": "Γ", "distance_to_the_next_conduction_band_eV": 1.31, "hole_mass_mₑ": 0.98, "hole_masses_by_direction_mₑ": {"in the ab plane": 1.0, "along c": 0.92}, "hole_density_of_states_mass_mₑ": 3.4, "effective_density_of_valence_states_at_300_K_per_cm3": 1.6e+20, "valence_top_at": "Γ", "distance_to_the_next_valence_band_eV": 0.0}, "structure": {"cell": {"a": 5.772, "c": 10.904}, "sites": [["Ag", "2a", 0, 0, 0], ["In", "2c", 0, 0.5, 0.25], ["Ge", "2b", 0, 0, 0.5], ["Se", "8g", 0.2012, 0.2572, 0.6324]], "relaxed_in": "r²SCAN+rVV10", "starting_structure": "a calculated one from the Materials Project"}, "ground_state": {"method": "r²SCAN+rVV10", "program": "dft", "energy_above_hull_meV_per_atom": 0, "magnetic_order": "none"}, "run_times": {"this_property": ["r²SCAN+rVV10 single point with band energies (7 atoms, 4×4×4 k-mesh, bands at 48 k-points): 15 s on 4 vCPUs (AMD EPYC).", "r²SCAN+rVV10 single point with band energies, 5 runs (7 atoms, 4×4×4 k-mesh): from 12 s (bands at 262 k-points) to 16 s (bands at 320 k-points) on 16 vCPUs (AMD EPYC), summing to 72 s.", "BoltzTraP2, band interpolation and Boltzmann transport (7 atoms, 4 bands, 831 irreducible k-points): 29 s on 4 vCPUs (AMD EPYC).", "Together these used 22 vCPU-minutes."]}}